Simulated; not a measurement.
{"material": "NaTaO₃/Ba₀.₅Pb₀.₅TiO₃ on NaTaO₃(001)", "family": "junctions of perovskite oxides", "design": {"substrate": "NaTaO3", "face": "001", "first": "NaTaO3", "second": "Ba0.5Pb0.5TiO3"}, "junction": "NaTaO₃/Ba₀.₅Pb₀.₅TiO₃ on NaTaO₃(001)", "structure": "perovskite", "substrate": "NaTaO₃", "face": "(001)", "method": {"program": "dft", "version": "0.2.0 for most permittivities and relaxations of superlattices", "settings": "PAW at 520 eV. Each layer is relaxed in r²SCAN as a strained bulk crystal. Its band edges are those of a dielectric-dependent hybrid, which is PBE0 with its share of exact exchange set once to the inverse of the layer's electronic permittivity in r²SCAN. r²SCAN adds the shifts from a finer k-mesh and from spin–orbit coupling. The potentials at the atoms of an r²SCAN superlattice line up the two layers, whose middles are held while the interfaces relax, and the barriers are the mean of its two interfaces'."}, "check_against_measurements": {"summary": "The barrier for holes was compared with five measured junctions (Schafranek et al., 2011; Treske et al., 2015; Baniecki et al., 2017; Kim et al., 2019; Hoffmann et al., 2026), which are too few for a verdict. Two of the five are photoemission values that their authors think 0.3 and 0.4 eV too small, and two more junctions were left out since laboratories disagree. Its mean error was 0.58 eV in a value, more than the measured values' mean size of 0.34 eV, and 0.43 eV in a change between two junctions, which beats predicting no change (0.73 eV) only through one of the five. Two barriers calculated as 1.1 eV were measured as 0.16 and 0.30 eV, and one calculated as −0.54 eV as 0.15 eV. HSE06, which hadn't been chosen beforehand, did better on the same five, with 0.37 eV in a value and 0.16 eV in a change. The barrier for electrons did worse than predicting no change, with a mean error of 1.2 eV on six junctions, whose values were derived from valence offsets and gaps, or from tunnelling fits that their authors call underestimates (Kim et al., 2017 and 2019; Cho et al., 2021). Alloys and the gaps are unchecked.", "properties": {"barrier for holes": {"bar": "missed, with too few cases, an error in a change of 0.43 eV, against a bar of 0.35 and 0.73 for predicting no change, and an error in a value of 0.58 eV, against a bar of 0.17", "least_change_taken_as_resolved": "0.75 eV"}}, "failed": {"barrier for electrons": "an error in a change of 0.83 eV, against a bar of 0.13 and 0.27 for predicting no change"}}, "warnings": "An alloy is one small ordered cell, the interfaces are undoped, and the atoms don't vibrate. Whether a layer could be grown, or would relax its strain, separate or take another structure, is untested. Each bulk layer keeps a centre of inversion, so a ferroelectric is calculated unpolarised. The superlattice's free planes can polarise. In five junctions with a titanate, barring their moves in the plane changed the r²SCAN line-up by up to 0.05 eV. Relaxed in the DFT code's r²SCAN, eleven alloys' lattice constants lay from 0.1% below to 0.8% above the interpolated ones, so an alloy's strains can be out by that much. Two B cations in equal amounts are in rock-salt order, whose gap may be far from a random alloy's. The layers share an AO plane at one interface and a BO₂ plane at the other, and the barriers are the mean of the two. Those planes leave no charge even where the cations' valences differ, so any electron gas is left out.", "definitions": "The barrier for electrons is the second layer's conduction edge less the first's, and that for holes is the first's valence edge less the second's. Of the four methods, the last is the result, and the only one that the check against measurements speaks of. The substrate only sets the lattice in the plane. Strain is positive under tension, against a lattice that in an alloy is interpolated linearly between calculated ones.", "barriers_from_the_first_layer_into_the_second_eV": {"r²SCAN": {"electrons": -0.555, "holes": -0.934}, "HSE06": {"electrons": -0.459, "holes": -1.22}, "dielectric-dependent hybrid": {"electrons": -0.686, "holes": -1.446}, "that hybrid with spin–orbit coupling": {"electrons": -0.6, "holes": -1.463}}, "calculated_alignment": "straddling (type I)", "layers": [{"material": "NaTaO₃", "is_an_ordered_model_of_an_alloy": false, "strains_along_the_cell_vectors_in_the_plane_percent": [0.0, 0.0], "principal_strains_in_the_plane_percent": [0.0, 0.0], "strain_along_the_growth_percent": 0.16, "mean_bonds_A": {"Ta–O": 1.981}, "mean_B_O_B_angles_degrees": {"in the plane": 156.8, "across the plane": 158.1}, "electronic_permittivity_r2scan": 4.75, "share_of_exact_exchange": 0.211, "orbitals_of_the_edges_r2scan": {"valence": {"O 2p": 0.992, "Ta 5d": 0.005}, "conduction": {"O 2p": 0.016, "Ta 5d": 0.984}}, "gap_eV": {"r²SCAN": 3.199, "HSE06": 4.18, "dielectric-dependent hybrid": 4.585, "that hybrid with spin–orbit coupling": 4.481}, "structure_before_relaxing_A": {"symbols": ["O", "O", "O", "O", "O", "O", "O", "O", "O", "O", "O", "O", "Ta", "Ta", "Ta", "Ta", "Na", "Na", "Na", "Na"], "cell": [[5.49, 0.0, 0.0], [0.0, 5.49, 0.0], [0.0, 0.0, 7.765]], "positions": [[1.23525, 1.50975, -0.194101], [3.98025, 1.23525, 0.194101], [1.50975, 4.25475, -0.194101], [4.25475, 3.98025, 0.194101], [0.274534, 0.0, 1.94125], [2.470466, 2.745, 1.94125], [1.23525, 1.50975, 4.076601], [3.98025, 1.23525, 3.688399], [1.50975, 4.25475, 4.076601], [4.25475, 3.98025, 3.688399], [-0.274534, 0.0, 5.82375], [3.019534, 2.745, 5.82375], [0.0, 0.0, 0.0], [2.745, 2.745, 0.0], [0.0, 0.0, 3.8825], [2.745, 2.745, 3.8825], [2.745, 0.0, 1.94125], [0.0, 2.745, 1.94125], [2.745, 0.0, 5.82375], [0.0, 2.745, 5.82375]]}, "structure_after_relaxing_A": {"symbols": ["O", "O", "O", "O", "O", "O", "O", "O", "O", "O", "O", "O", "Ta", "Ta", "Ta", "Ta", "Na", "Na", "Na", "Na"], "cell": [[5.49, 0.0, 0.0], [0.0, 5.49, 0.0], [0.0, 0.0, 7.777062]], "positions": [[1.161782, 1.581372, 7.510823], [3.906782, 1.163628, 0.266239], [1.583218, 4.326372, 7.510823], [4.328218, 3.908628, 0.266239], [0.368506, 0.07381, 1.944266], [2.376494, 2.81881, 1.944266], [1.161782, 1.581372, 4.15477], [3.906782, 1.163628, 3.622292], [1.583218, 4.326372, 4.15477], [4.328218, 3.908628, 3.622292], [5.121494, -0.07381, 5.832797], [3.113506, 2.67119, 5.832797], [0.0, 0.0, 0.0], [2.745, 2.745, 0.0], [0.0, 0.0, 3.888531], [2.745, 2.745, 3.888531], [2.760424, -0.127919, 1.944266], [-0.015424, 2.617081, 1.944266], [2.729576, 0.127919, 5.832797], [0.015424, 2.872919, 5.832797]]}}, {"material": "Ba₀.₅Pb₀.₅TiO₃", "is_an_ordered_model_of_an_alloy": true, "strains_along_the_cell_vectors_in_the_plane_percent": [-2.07, -2.07], "principal_strains_in_the_plane_percent": [-2.07, -2.07], "strain_along_the_growth_percent": 1.73, "mean_bonds_A": {"Ti–O": 1.966}, "mean_B_O_B_angles_degrees": {"in the plane": 179.5, "across the plane": 179.9}, "electronic_permittivity_r2scan": 6.72, "share_of_exact_exchange": 0.149, "orbitals_of_the_edges_r2scan": {"valence": {"O 2p": 0.735, "Pb 6s": 0.264}, "conduction": {"Ti 3d": 0.998}}, "gap_eV": {"r²SCAN": 1.71, "HSE06": 2.502, "dielectric-dependent hybrid": 2.453, "that hybrid with spin–orbit coupling": 2.417}, "structure_before_relaxing_A": {"symbols": ["O", "O", "O", "O", "O", "O", "O", "O", "O", "O", "O", "O", "Ti", "Ti", "Ti", "Ti", "Ba", "Pb", "Ba", "Pb"], "cell": [[5.49, 0.0, 0.0], [0.0, 5.49, 0.0], [0.0, 0.0, 8.0291]], "positions": [[1.23525, 1.50975, -0.200704], [3.98025, 1.23525, 0.200704], [1.50975, 4.25475, -0.200704], [4.25475, 3.98025, 0.200704], [0.274532, 0.0, 2.007275], [2.470468, 2.745, 2.007275], [1.23525, 1.50975, 4.215254], [3.98025, 1.23525, 3.813846], [1.50975, 4.25475, 4.215254], [4.25475, 3.98025, 3.813846], [-0.274532, 0.0, 6.021825], [3.019532, 2.745, 6.021825], [0.0, 0.0, 0.0], [2.745, 2.745, 0.0], [0.0, 0.0, 4.01455], [2.745, 2.745, 4.01455], [2.745, 0.0, 2.007275], [0.0, 2.745, 2.007275], [2.745, 0.0, 6.021825], [0.0, 2.745, 6.021825]]}, "structure_after_relaxing_A": {"symbols": ["O", "O", "O", "O", "O", "O", "O", "O", "O", "O", "O", "O", "Ti", "Ti", "Ti", "Ti", "Ba", "Pb", "Ba", "Pb"], "cell": [[5.49, 0.0, 0.0], [0.0, 5.49, 0.0], [0.0, 0.0, 8.06582]], "positions": [[1.364688, 1.380299, 8.065068], [4.122799, 1.377819, 0.000663], [1.367201, 4.112181, 8.065157], [4.125312, 4.109701, 0.000752], [0.000875, -0.000421, 2.016455], [2.742309, 2.744999, 2.016455], [1.364688, 1.380299, 4.033662], [4.122799, 1.377819, 4.032247], [1.367201, 4.112181, 4.033572], [4.125312, 4.109701, 4.032158], [5.489125, 0.000421, 6.049365], [2.747691, 2.745001, 6.049365], [0.0, 0.0, 0.0], [2.745, 2.745, 0.0], [0.0, 0.0, 4.03291], [2.745, 2.745, 4.03291], [2.745456, 1.9e-05, 2.016455], [0.002089, 2.745617, 2.016455], [2.744544, -1.9e-05, 6.049365], [-0.002089, 2.744383, 6.049365]]}}], "superlattice": {"thicknesses_A": {"Ba₀.₅Pb₀.₅TiO₃": 22.2, "NaTaO₃": 25.3}, "atoms_held": [1, 3, 6, 8, 11, 14, 17, 20, 23, 26, 29, 31, 34, 36, 39, 42, 45, 48, 51, 53, 56, 59, 63, 66, 70, 73, 76, 79, 82, 85, 89, 92, 95, 98, 102, 105, 108, 111, 115, 118], "structure_before_relaxing_A": {"symbols": ["O", "O", "O", "O", "O", "O", "O", "O", "O", "O", "O", "O", "O", "O", "O", "O", "O", "O", "O", "O", "O", "O", "O", "O", "O", "O", "O", "O", "O", "O", "O", "O", "O", "Ti", "Ti", "Ti", "Ti", "Ti", "Ti", "Ti", "Ti", "Ti", "Ti", "Ti", "Ba", "Ba", "Ba", "Pb", "Pb", "Pb", "Ba", "Ba", "Pb", "Pb", "Pb", "O", "O", "O", "O", "O", "O", "O", "O", "O", "O", "O", "O", "O", "O", "O", "O", "O", "O", "O", "O", "O", "O", "O", "O", "O", "O", "O", "O", "O", "O", "O", "O", "O", "O", "O", "O", "O", "O", "O", "Ta", "Ta", "Ta", "Ta", "Ta", "Ta", "Ta", "Ta", "Ta", "Ta", "Ta", "Ta", "Ta", "Na", "Na", "Na", "Na", "Na", "Na", "Na", "Na", "Na", "Na", "Na", "Na", "Na"], "cell": [[5.49, 0.0, 0.0], [0.0, 5.49, 0.0], [0.0, 0.0, 47.456456]], "positions": [[1.364688, 1.380299, 47.455705], [1.364688, 1.380299, 8.065068], [1.364688, 1.380299, 16.130888], [4.122799, 1.377819, 8.066483], [4.122799, 1.377819, 16.132303], [1.367201, 4.112181, 47.455794], [1.367201, 4.112181, 8.065157], [1.367201, 4.112181, 16.130977], [4.125312, 4.109701, 8.066572], [4.125312, 4.109701, 16.132392], [0.000875, 5.489579, 2.016455], [0.000875, 5.489579, 10.082275], [0.000875, 5.489579, 18.148095], [2.742309, 2.744999, 2.016455], [2.742309, 2.744999, 10.082275], [2.742309, 2.744999, 18.148095], [1.364688, 1.380299, 4.033662], [1.364688, 1.380299, 12.099482], [1.364688, 1.380299, 20.165302], [4.122799, 1.377819, 4.032247], [4.122799, 1.377819, 12.098067], [4.122799, 1.377819, 20.163887], [1.367201, 4.112181, 4.033572], [1.367201, 4.112181, 12.099392], [1.367201, 4.112181, 20.165212], [4.125312, 4.109701, 4.032158], [4.125312, 4.109701, 12.097978], [4.125312, 4.109701, 20.163798], [5.489125, 0.000421, 6.049365], [5.489125, 0.000421, 14.115185], [2.747691, 2.745001, 6.049365], [2.747691, 2.745001, 14.115185], [2.747691, 2.745001, 22.181005], [0.0, 0.0, 0.0], [0.0, 0.0, 8.06582], [0.0, 0.0, 16.13164], [2.745, 2.745, 8.06582], [2.745, 2.745, 16.13164], [0.0, 0.0, 4.03291], [0.0, 0.0, 12.09873], [0.0, 0.0, 20.16455], [2.745, 2.745, 4.03291], [2.745, 2.745, 12.09873], [2.745, 2.745, 20.16455], [2.745456, 1.9e-05, 2.016455], [2.745456, 1.9e-05, 10.082275], [2.745456, 1.9e-05, 18.148095], [0.002089, 2.745617, 2.016455], [0.002089, 2.745617, 10.082275], [0.002089, 2.745617, 18.148095], [2.744544, 5.489981, 6.049365], [2.744544, 5.489981, 14.115185], [5.487911, 2.744383, 6.049365], [5.487911, 2.744383, 14.115185], [5.487911, 2.744383, 22.181005], [1.161782, 1.581372, 23.859031], [1.161782, 1.581372, 31.636093], [1.161782, 1.581372, 39.413155], [3.906782, 1.163628, 24.391509], [3.906782, 1.163628, 32.168571], [3.906782, 1.163628, 39.945633], [3.906782, 1.163628, 0.266239], [1.583218, 4.326372, 23.859031], [1.583218, 4.326372, 31.636093], [1.583218, 4.326372, 39.413155], [4.328218, 3.908628, 24.391509], [4.328218, 3.908628, 32.168571], [4.328218, 3.908628, 39.945633], [4.328218, 3.908628, 0.266239], [0.368506, 0.07381, 26.069536], [0.368506, 0.07381, 33.846598], [0.368506, 0.07381, 41.62366], [2.376494, 2.81881, 26.069536], [2.376494, 2.81881, 33.846598], [2.376494, 2.81881, 41.62366], [1.161782, 1.581372, 28.28004], [1.161782, 1.581372, 36.057102], [1.161782, 1.581372, 43.834164], [3.906782, 1.163628, 27.747562], [3.906782, 1.163628, 35.524624], [3.906782, 1.163628, 43.301686], [1.583218, 4.326372, 28.28004], [1.583218, 4.326372, 36.057102], [1.583218, 4.326372, 43.834164], [4.328218, 3.908628, 27.747562], [4.328218, 3.908628, 35.524624], [4.328218, 3.908628, 43.301686], [5.121494, 5.41619, 22.181005], [5.121494, 5.41619, 29.958067], [5.121494, 5.41619, 37.735129], [5.121494, 5.41619, 45.512191], [3.113506, 2.67119, 29.958067], [3.113506, 2.67119, 37.735129], [3.113506, 2.67119, 45.512191], [0.0, 0.0, 24.12527], [0.0, 0.0, 31.902332], [0.0, 0.0, 39.679394], [2.745, 2.745, 24.12527], [2.745, 2.745, 31.902332], [2.745, 2.745, 39.679394], [2.745, 2.745, -0.0], [0.0, 0.0, 28.013801], [0.0, 0.0, 35.790863], [0.0, 0.0, 43.567925], [2.745, 2.745, 28.013801], [2.745, 2.745, 35.790863], [2.745, 2.745, 43.567925], [2.760424, 5.362081, 26.069536], [2.760424, 5.362081, 33.846598], [2.760424, 5.362081, 41.62366], [5.474576, 2.617081, 26.069536], [5.474576, 2.617081, 33.846598], [5.474576, 2.617081, 41.62366], [2.729576, 0.127919, 22.181005], [2.729576, 0.127919, 29.958067], [2.729576, 0.127919, 37.735129], [2.729576, 0.127919, 45.512191], [0.015424, 2.872919, 29.958067], [0.015424, 2.872919, 37.735129], [0.015424, 2.872919, 45.512191]]}, "structure_after_relaxing_A": {"symbols": ["O", "O", "O", "O", "O", "O", "O", "O", "O", "O", "O", "O", "O", "O", "O", "O", "O", "O", "O", "O", "O", "O", "O", "O", "O", "O", "O", "O", "O", "O", "O", "O", "O", "Ti", "Ti", "Ti", "Ti", "Ti", "Ti", "Ti", "Ti", "Ti", "Ti", "Ti", "Ba", "Ba", "Ba", "Pb", "Pb", "Pb", "Ba", "Ba", "Pb", "Pb", "Pb", "O", "O", "O", "O", "O", "O", "O", "O", "O", "O", "O", "O", "O", "O", "O", "O", "O", "O", "O", "O", "O", "O", "O", "O", "O", "O", "O", "O", "O", "O", "O", "O", "O", "O", "O", "O", "O", "O", "O", "Ta", "Ta", "Ta", "Ta", "Ta", "Ta", "Ta", "Ta", "Ta", "Ta", "Ta", "Ta", "Ta", "Na", "Na", "Na", "Na", "Na", "Na", "Na", "Na", "Na", "Na", "Na", "Na", "Na"], "cell": [[5.49, 0.0, 0.0], [0.0, 5.49, 0.0], [0.0, 0.0, 47.456456]], "positions": [[1.348965, 1.388621, 47.329366], [1.364688, 1.380299, 8.065068], [1.393116, 1.385547, 16.117662], [4.122799, 1.377819, 8.066483], [4.157223, 1.403282, 16.143846], [1.456758, 4.190063, 47.308498], [1.367201, 4.112181, 8.065157], [1.396425, 4.132238, 16.118068], [4.125312, 4.109701, 8.066572], [4.144067, 4.124477, 16.135408], [0.06353, 5.419949, 2.084095], [0.000875, 5.489579, 10.082275], [0.025138, 5.525891, 18.139319], [2.671462, 2.747647, 1.998782], [2.742309, 2.744999, 10.082275], [2.770494, 2.746311, 18.145715], [1.388397, 1.340203, 4.074552], [1.364688, 1.380299, 12.099482], [1.437033, 1.360105, 20.225205], [4.11714, 1.347766, 4.020758], [4.122799, 1.377819, 12.098067], [4.216284, 1.453215, 20.074064], [1.366474, 4.066576, 4.08054], [1.367201, 4.112181, 12.099392], [1.394857, 4.125395, 20.23074], [4.128825, 4.061416, 4.014784], [4.125312, 4.109701, 12.097978], [4.134271, 4.151582, 20.124994], [5.477, -0.06005, 6.078089], [5.489125, 0.000421, 14.115185], [2.771758, 2.748306, 6.054524], [2.747691, 2.745001, 14.115185], [2.915261, 2.692286, 22.151726], [-0.050485, 0.025183, -0.120094], [0.0, 0.0, 8.06582], [-0.032078, -0.031354, 16.12963], [2.745, 2.745, 8.06582], [2.686888, 2.728199, 16.123301], [-0.004354, 0.06418, 3.994296], [0.0, 0.0, 12.09873], [-0.050158, -0.044549, 20.153492], [2.716261, 2.778282, 4.08618], [2.745, 2.745, 12.09873], [2.686944, 2.71684, 20.157721], [2.735648, 0.013666, 2.031951], [2.745456, 1.9e-05, 10.082275], [2.720339, -0.01521, 18.16142], [-0.049831, 2.855866, 2.099528], [0.002089, 2.745617, 10.082275], [-0.127021, 2.660648, 18.107877], [2.742183, 5.504772, 6.060356], [2.744544, 5.489981, 14.115185], [5.466876, 2.833141, 6.077291], [5.487911, 2.744383, 14.115185], [5.440904, 2.68556, 21.939841], [1.130458, 1.63827, 24.024176], [1.161782, 1.581372, 31.636093], [1.160325, 1.585971, 39.400751], [3.914077, 1.17361, 24.329423], [3.906782, 1.163628, 32.168571], [3.904071, 1.166877, 39.941826], [4.112076, 1.307021, 0.128744], [1.650943, 4.394128, 23.905748], [1.583218, 4.326372, 31.636093], [1.583556, 4.330756, 39.404084], [4.363689, 3.900237, 24.308647], [4.328218, 3.908628, 32.168571], [4.328144, 3.911846, 39.944617], [4.237371, 4.038752, 0.152448], [0.327585, 0.035649, 26.073729], [0.368506, 0.07381, 33.846598], [0.372202, 0.094986, 41.609516], [2.444506, 2.861706, 26.07455], [2.376494, 2.81881, 33.846598], [2.368574, 2.830113, 41.606044], [1.164032, 1.584976, 28.251196], [1.161782, 1.581372, 36.057102], [1.13408, 1.627189, 43.802711], [3.899388, 1.145943, 27.756416], [3.906782, 1.163628, 35.524624], [3.901972, 1.179112, 43.299425], [1.599152, 4.331321, 28.285547], [1.583218, 4.326372, 36.057102], [1.613547, 4.372536, 43.786244], [4.360048, 3.882682, 27.789063], [4.328218, 3.908628, 35.524624], [4.331106, 3.9247, 43.295501], [5.31452, 5.553819, 22.153179], [5.128091, 5.426042, 29.962996], [5.121494, 5.41619, 37.735129], [5.196867, 5.446744, 45.494788], [3.112043, 2.661944, 29.964012], [3.113506, 2.67119, 37.735129], [3.055921, 2.711161, 45.48525], [0.033374, -0.042072, 24.113963], [0.0, 0.0, 31.902332], [0.000176, -0.003073, 39.672699], [2.740225, 2.713551, 24.121805], [2.745, 2.745, 31.902332], [2.742589, 2.741446, 39.665673], [2.732357, 2.761323, -0.050276], [-0.000727, 0.000196, 28.016853], [0.0, 0.0, 35.790863], [0.009054, -0.02775, 43.547044], [2.755684, 2.752934, 28.019948], [2.745, 2.745, 35.790863], [2.720045, 2.719905, 43.533184], [2.753937, 5.370032, 26.054115], [2.760424, 5.362081, 33.846598], [2.766082, 5.348254, 41.619732], [5.493499, 2.612813, 26.07581], [5.474576, 2.617081, 33.846598], [5.461348, 2.599106, 41.620953], [2.745329, -0.029668, 21.967852], [2.733795, 0.132834, 29.959756], [2.729576, 0.127919, 37.735129], [2.731672, 0.068018, 45.540214], [0.018144, 2.870803, 29.950938], [0.015424, 2.872919, 37.735129], [-0.022071, 2.808262, 45.583972]]}}, "run_times": ["r²SCAN relaxation of a strained layer in the DFT code, 4 runs (20 atoms): 20 to 94 s each on 16 vCPUs (AMD EPYC, Intel Xeon).", "r²SCAN bands and permittivity of a strained layer in the DFT code, 2 runs (20 atoms): 55 to 129 s each on 16 vCPUs (AMD EPYC, Intel Xeon).", "r²SCAN, HSE06, dielectric-dependent hybrid and spin–orbit levels of a strained layer in the DFT code, 2 runs (20 atoms): 72 to 331 s each on 16 vCPUs (AMD EPYC).", "r²SCAN relaxation of the superlattice (120 atoms): 346 s on 16 vCPUs (Intel Xeon)."]}